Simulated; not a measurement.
{"formula": "BaAg2Ga6", "space_group": "Immm", "property": "orbital make-up of the electronic states", "method": {"name": "r²SCAN, with Löwdin's projections of the states", "program": "our DFT code", "known_error": "In our tests on 61 crystals, our DFT code and VASP agreed within 0.05 eV on a centre and 1 point on a share nine times in ten, but another choice of orbitals often changes a share by 10 to 60% of itself, and typically moves a centre by 0.1 eV, or by 0.3 for an early metal's d and 0.7 for a metal's p."}, "notes": ["Our DFT code projects the states on free atoms' orbitals, made orthogonal by Löwdin's method, and our own script averages over energy, so counts and shares are approximate.", "A shell's centre is the mean energy of the middle 80% of its filled states, over all its element's atoms, and its marks are the means around their 10% and 90% points. Its count includes its share of the bonds, so a formally empty shell has one too.", "Energies are from the Fermi level, and states are counted down to −12 eV, or −17 for Ba 5p, Ga 4s and Ga 4p. A shell may have gaps between its marks, so its centre is a mean and needn't be a level. Weight in a distant band can pull a mark far out, and the centre too.", "Densities of states are of both spins, and are converged to about 5%, except beside narrow peaks and in dips. Those at the Fermi level are averaged over about 0.1 eV, so beside a steep edge they take in its tail.", "The rest of the states lies in shells that aren't named, such as most elements' outer s, or in no orbital, as between the atoms. Most metals' empty p shells aren't projected on, so their neighbours' counts and shares take in part of that weight.", "The empty d shell of Ba is projected on for the shares, and not for the counts.", "The d shell of Ba is wide enough to take in part of the neighbours' states, so its weight at the Fermi level can be too high.", "These states are calculated without spin–orbit coupling, which would split Ba 5p."], "structure": {"cell": {"a": 4.436, "b": 7.482, "c": 11.649}, "sites": [["Ba", "2a", 0, 0, 0], ["Ag", "4j", 0.5, 0, 0.3833], ["Ga", "4h", 0, 0.1662, 0.5], ["Ga", "8l", 0, 0.2993, 0.3004]], "relaxed_in": "r²SCAN", "starting_structure": "a calculated one from the Alexandria database"}, "values": {"filled_shells": {"Ba 5p": {"electrons_per_atom": 5.9, "centre_eV": -13.84, "lower_mark_eV": -14.0, "upper_mark_eV": -12.8}, "Ag 4d": {"electrons_per_atom": 9.8, "centre_eV": -5.2, "lower_mark_eV": -6.3, "upper_mark_eV": -4.0}, "Ga 4s": {"electrons_per_atom": 1.2, "centre_eV": -6.54, "lower_mark_eV": -9.3, "upper_mark_eV": -2.3}, "Ga 4p": {"electrons_per_atom": 2.3, "centre_eV": -3.17, "lower_mark_eV": -7.9, "upper_mark_eV": -0.5}}, "states_at_the_fermi_level_per_eV_per_atom": 0.31, "mean_states_per_eV_per_atom_in_ranges_from_the_fermi_level": {"−1.5 to 0 eV": 0.39, "−0.3 to 0 eV": 0.39, "0 to 0.3 eV": 0.27, "0 to 1.5 eV": 0.29}, "shares_at_the_fermi_level_percent": {"Ga 4p": 75, "Ba 5d": 8, "Ga 4s": 6, "Ag 4d": 6, "the rest": 5}, "states_at_the_fermi_level_per_eV_per_atom_of_its_element": {"Ba 5d": 0.23, "Ag 4d": 0.08, "Ga 4s": 0.028, "Ga 4p": 0.35}}, "ground_state": {"method": "r²SCAN", "program": "our DFT code", "energy_above_hull_meV_per_atom": 90, "magnetic_order": "none"}, "notes_on_the_results": {"notes": ["Within 1.5 eV of the Fermi level the density of states, per eV and atom and averaged over about 0.1 eV, is highest (0.50) at −1.40 eV. Within 1.5 eV of the Fermi level it is lowest (0.23) at +0.45 eV."]}, "run_times": {"this_property": ["Our DFT code, r²SCAN single point with density of states, 2 runs (9 atoms, 9×9×9 k-mesh, 17×17×17 k-mesh for the density of states): 49 to 63 s each on 16 vCPUs (AMD EPYC).", "Of these, the runs added for the analysis of the shells (methods run: r²SCAN) used 17 vCPU-minutes.", "Of these, the runs added for the analysis of the Fermi level (methods run: r²SCAN) used 13 vCPU-minutes.", "A calculation may also rest on runs that weren't added for it."]}}